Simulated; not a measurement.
{"material": "amorphous As₈Se₈₇S₅", "nominal_atomic_percent": {"As": 8.0, "S": 5.0, "Se": 87.0}, "how_its_cells_were_made": "A learned potential (a NEP) cooled 6 melts of about 100 atoms (starting temperature 1200 K) at 0.7 K/ps, under 0.3 GPa, and another, PET-MAD, annealed them. VASP, in r²SCAN+rVV10 without spin, then relaxed each glass's atoms and volume at 0 K. The melts were cooled under a load, which was chosen to bring six trial glasses near their measured densities. So fast a quench leaves more disorder than a real glass has, and the composition may really crystallise or unmix.", "cells": 6, "density": {"method": "The volume that VASP's r²SCAN+rVV10 gave after the learned potential's quench.", "known_error": "It was about 4% under the measured density in 32 chalcogenide glasses and films.", "g_per_cm3": 4.13}, "thermal_conductivity": {"method": "Calculated by the harmonic theory of Allen and Feldman, in r²SCAN+rVV10 without spin, by our plane-wave PAW DFT code. That relaxed each cell's atoms again at its volume, to 0.003 eV/Å, and found its force constants by perturbation theory, at 300 eV and Γ. They were interpolated to 4×4×4 wavevectors, with the long-ranged forces of the Born charges. A mode's diffusivity sums its couplings to the others by the heat flux, and we gave that sum's delta function a Gaussian's standard deviation of 0.34 to 0.35 meV, which is four spacings of the lower half of the modes. The modes have Bose–Einstein statistics, and the structure is frozen at every temperature. Anharmonicity, the long free paths of sound waves, any electrons' heat and a film's interfaces are left out.", "known_error": "It usually reads low, and it failed its check on changes. For about 35 chalcogenide glasses and films at room temperature, it gave a median of about 0.75 of the measured value, and 0.6 to 1.15 for eight in ten. Most bulk selenides read about 0.7, as did Ge₂Sb₂Te₅, the best-measured film, while one laboratory's films and two Te-rich glasses mostly read high. It followed the changes among bulk Ge–Ga–Se glasses, but among like tellurides it did worse than assuming none. Other temperatures are unchecked, and many such glasses soften or crystallise below 600 K.", "numerical_tests": "In tests on about ten chalcogenide cells, another k-point moved the value at 300 K by up to 4%, and the recommended 500 eV by about 1% at most. Leaving out the Born charges' forces lowered it by 2 to 6%. VASP's force constants, with our own sum, gave 7% more in one cell. Twice the atoms moved GeSe₂'s by −1 ± 3%.", "at_300_k_w_per_m_k": 0.135, "its_standard_error_over_the_cells": 0.003, "by_cell_at_300_k_w_per_m_k": {"1": 0.139, "2": 0.137, "3": 0.144, "4": 0.125, "5": 0.136, "6": 0.128}, "thermal_diffusivity_at_300_k_mm2_per_s": 0.105, "by_temperature_w_per_m_k": {"100 K": 0.125, "150 K": 0.131, "200 K": 0.133, "250 K": 0.134, "300 K": 0.135, "400 K": 0.136, "500 K": 0.136, "600 K": 0.136}, "notes_on_the_results": {"cautions": ["Cell 3: It had an imaginary mode of 2.6 cm⁻¹ at Γ, and was pushed along that and relaxed again."]}}, "minimum_thermal_conductivity": {"method": "Cahill and Pohl's formula, for comparison, with the speeds of sound from Voigt's averages of VASP's r²SCAN+rVV10 elastic constants. For those a learned potential proposed how the ions follow a strain.", "known_error": "It reads high. For about 35 chalcogenides, the value at 300 K was a median 1.3 times the measured one, and 1.1 to 2.1 for eight in ten. Such cells' Young's moduli average about 14% under the measured ones, so the speeds are probably a little low.", "longitudinal_and_transverse_speeds_km_per_s": [1.96, 1.03], "at_300_k_w_per_m_k": 0.23, "at_high_temperature_w_per_m_k": 0.23}, "thermodynamics": {"method": "Our harmonic sums over the same r²SCAN+rVV10 modes of our DFT code, at constant volume.", "known_error": "They weren't checked against measurements. They leave out anharmonicity, expansion, the glass transition and the configurational entropy.", "heat_capacity_j_per_g_k": {"100 K": 0.234, "150 K": 0.274, "200 K": 0.294, "250 K": 0.305, "300 K": 0.311, "400 K": 0.318, "500 K": 0.321, "600 K": 0.323}, "vibrational_entropy_at_300_k_j_per_k_and_mole_of_atoms": 44.2, "zero_point_energy_mev_per_atom": 25.2}, "vibrations": {"method": "Our sums over the same harmonic r²SCAN+rVV10 modes and Allen–Feldman diffusivities of our DFT code, with the cells pooled. A participation ratio is 1 where all atoms share a mode's energy equally.", "known_error": "They weren't checked against measurements. In four cells of various glasses, VASP's wavenumbers agreed within about 5 cm⁻¹ (root mean square). So small a cell describes the lowest band poorly, and overstates a localised mode's participation ratio.", "columns": ["per cent of the modes", "their mean diffusivity in mm²/s", "per cent of the conductivity at 300 K", "their mean participation ratio at Γ", "per cent of the infrared intensity at Γ, by the Born charges of every cell"], "by_wavenumber_per_cm": {"0 to 50": [22.6, 0.248, 55.9, 0.48, 2.8], "50 to 100": [25.5, 0.125, 31.6, 0.43, 9.9], "100 to 150": [15.6, 0.05, 7.6, 0.25, 8.1], "150 to 200": [2.1, 0.003, 0.0, 0.04, 3.0], "200 to 250": [16.3, 0.02, 2.9, 0.13, 46.7], "250 to 300": [14.7, 0.015, 1.9, 0.13, 19.2], "300 to 350": [1.7, 0.002, 0.0, 0.02, 6.3], "350 to 400": [1.5, 0.0, 0.0, 0.02, 3.7], "450 to 500": [0.1, 0.0, 0.0, 0.02, 0.3]}}, "dielectric_response": {"method": "Perturbation theory in r²SCAN+rVV10 by our DFT code, on one shifted k-point, with the ions' part from the harmonic modes at Γ. One soft mode can dominate that part in a cell, so these are medians over every cell.", "known_error": "These weren't checked against measurements, and defect levels in a quenched cell's gap can inflate them. In 99 chalcogenide cells the electronic constant was a median 6% above that of a method in VASP, and the static one 9%.", "electronic_dielectric_constant": 7.46, "static_dielectric_constant": 8.89, "mean_born_charges_e": {"As": 1.5, "S": -0.43, "Se": -0.11}}, "run_times": ["r²SCAN+rVV10 relaxation, perturbation theory with a field and Allen–Feldman sums in our DFT code, 6 runs (100 atoms): 1,062 to 2,201 s each on 16 vCPUs (AMD EPYC)."]}